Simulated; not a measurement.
{"material": "amorphous Ti₅₄Nb₂₆Bi₂₀ oxide", "nominal_atomic_percent": {"Bi": 6.6, "Nb": 8.58, "O": 67.0, "Ti": 17.82}, "how_its_cells_were_made": "The learned potential PET-MAD-S 1.6 cooled 6 melts of about 101 atoms (starting temperature 3400 to 3700 K) at 76 to 81 K/ps, with its pressure corrected to DFT's, to 45% of their starting temperature, and then to 300 K in a few ps. VASP, in r²SCAN+rVV10 without spin, then relaxed each glass's atoms and volume at 0 K. Springs kept the hot anions from pairing. So fast a quench leaves more disorder than a real glass has, and the composition may really crystallise or unmix.", "cell": "Number 3 of 6. One cell's values scatter about the glass's.", "atoms_in_the_cell": {"Bi": 7, "Nb": 9, "O": 69, "Ti": 18}, "structure": {"method": "A learned potential's quench, last relaxed in r²SCAN+rVV10 by our DFT code.", "cubic_cell_side_angstrom": 11.005, "positions_angstrom": {"Bi": [[9.58, 10.98, 1.18], [1.35, 9.87, 10.38], [5.73, 8.37, 7.45], [10.68, 2.82, 9.33], [4.86, 3.47, 1.92], [5.66, 1.34, 6.1], [7.83, 6.0, 3.37]], "Nb": [[10.03, 2.81, 3.53], [2.84, 4.0, 9.57], [8.3, 3.41, 0.95], [2.67, 2.78, 5.55], [2.95, 6.82, 0.85], [6.21, 9.48, 2.66], [4.37, 5.22, 4.9], [6.77, 1.75, 9.73], [2.86, 8.58, 4.05]], "O": [[2.9, 1.22, 4.54], [3.01, 5.76, 10.23], [8.32, 5.9, 5.67], [5.04, 5.74, 6.62], [10.12, 4.0, 2.01], [0.86, 3.64, 0.12], [3.57, 1.39, 6.91], [6.17, 2.1, 7.98], [9.14, 3.97, 8.0], [8.88, 10.68, 6.4], [0.92, 8.32, 4.52], [2.87, 0.15, 0.29], [10.57, 1.03, 2.82], [0.22, 0.92, 0.05], [8.29, 7.11, 10.32], [2.75, 9.23, 5.9], [1.68, 5.49, 1.57], [7.63, 0.06, 9.27], [4.84, 1.4, 2.52], [10.54, 9.01, 8.23], [9.62, 2.27, 5.53], [7.36, 9.4, 1.06], [6.35, 7.79, 3.1], [3.3, 10.0, 8.88], [1.11, 2.29, 6.65], [1.23, 10.58, 7.28], [5.1, 10.32, 6.85], [2.41, 4.79, 5.95], [0.23, 6.87, 10.62], [7.09, 3.7, 6.36], [5.72, 8.88, 9.77], [6.92, 4.0, 9.4], [8.66, 2.1, 10.46], [9.31, 9.46, 10.2], [2.06, 2.16, 9.47], [2.04, 10.28, 3.05], [10.65, 4.88, 6.03], [4.48, 6.35, 1.54], [0.27, 10.95, 5.06], [7.25, 10.42, 3.92], [7.31, 8.34, 5.74], [9.69, 6.48, 8.22], [3.73, 6.99, 4.49], [8.46, 2.15, 2.34], [4.39, 9.76, 3.59], [3.01, 8.54, 10.96], [7.31, 4.83, 1.58], [6.48, 2.58, 0.51], [3.43, 3.88, 3.84], [0.13, 9.43, 1.27], [1.26, 7.31, 7.1], [4.55, 3.34, 5.94], [2.07, 7.84, 2.43], [9.84, 8.27, 5.93], [4.31, 3.96, 8.53], [3.47, 3.17, 0.29], [8.7, 4.06, 4.13], [10.37, 6.68, 2.21], [4.86, 10.01, 1.24], [5.93, 5.13, 3.95], [10.13, 0.83, 8.23], [9.41, 4.63, 10.68], [9.54, 9.11, 3.42], [2.2, 1.61, 2.12], [5.27, 0.68, 10.13], [0.84, 2.78, 4.12], [7.81, 8.68, 8.19], [7.11, 6.05, 7.98], [1.24, 4.56, 8.51]], "Ti": [[0.7, 8.85, 6.42], [3.61, 0.17, 2.19], [10.81, 1.02, 6.46], [10.03, 7.68, 9.58], [7.52, 8.78, 10.33], [8.31, 5.19, 9.16], [8.57, 9.51, 4.99], [3.09, 10.64, 7.19], [8.91, 4.04, 6.08], [0.06, 5.37, 0.94], [1.81, 2.02, 0.37], [4.43, 10.1, 10.41], [1.25, 0.8, 3.67], [0.04, 8.25, 2.75], [9.06, 10.32, 8.29], [5.96, 4.41, 7.6], [8.57, 7.22, 6.81], [1.03, 5.46, 6.92]]}}, "density": {"method": "The volume that VASP's r²SCAN+rVV10 gave after the learned potential's quench.", "known_error": "It was 4% from the measured density (root mean square) in 45 oxide glasses and dense films.", "g_per_cm3": 5.31}, "thermal_conductivity": {"method": "Calculated by the harmonic theory of Allen and Feldman, in r²SCAN+rVV10 without spin, by our plane-wave PAW DFT code. That relaxed the cell's atoms again at its volume, to 0.003 eV/Å, and found its force constants by perturbation theory, at 500 eV and Γ. They were interpolated to 4×4×4 wavevectors, with the long-ranged forces of the Born charges. A mode's diffusivity sums its couplings to the others by the heat flux, and we gave that sum's delta function a Gaussian's standard deviation of 1.1 meV, which is four spacings of the lower half of the modes. The modes have Bose–Einstein statistics, and the structure is frozen at every temperature. Anharmonicity, the long free paths of sound waves, any electrons' heat and a film's interfaces are left out.", "known_error": "It usually reads low, and it failed its check on films. For about 55 bulk oxide glasses at room temperature, it gave a median 0.8 of the measured value, and 0.65 to 1.1 for eight in ten. About a quarter of those were measured as diffusivities, which we multiplied by our own heat capacities. For 19 oxide and nitride films the median was 0.8 too, but that range was 0.5 to 1.6, and it predicted the changes between one laboratory's films no better than assuming none. In–Zn and In–Ga–Zn oxides read 0.45 to 0.75, and no oxide of Hf or Zr could be checked. Other temperatures are nearly unchecked, and the cold values can be much lower still, as Si₃N₄'s was at 100 K.", "cautions": ["Some of these results are doubtful; see the notes after them."], "at_300_k_w_per_m_k": 0.872, "along_x_y_and_z_at_300_k_w_per_m_k": [0.828, 0.859, 0.93], "by_temperature_w_per_m_k": {"100 K": 0.387, "150 K": 0.569, "200 K": 0.704, "250 K": 0.802, "300 K": 0.872, "400 K": 0.961, "500 K": 1.01, "600 K": 1.04}, "notes_on_the_results": {"cautions": ["In this cell, some interpolated modes away from Γ are imaginary, and are left out."]}}, "dielectric_response": {"method": "Perturbation theory in r²SCAN+rVV10 by our DFT code, on a shifted 2×2×2 mesh, with the ions' part from the harmonic modes at Γ. One soft mode can dominate that part in a cell.", "known_error": "These weren't themselves checked against measurements. In 356 oxide cells both constants were a median 2% above those of a method in VASP, whose static constant erred by about 25% against measured oxides. That one was 1.6 to 1.8 times too high for five of nine films with much La or Zr, and only 0.4 to 0.6 of the four highest measured constants, those of Nb₂O₅, SrTa₂O₆, LaLuO₃ and a bismuth borate.", "electronic_dielectric_constant": 5.38, "static_dielectric_constant": 31.3, "mean_born_charges_e": {"Bi": 4.72, "Nb": 6.34, "O": -2.67, "Ti": 5.24}}, "run_times": ["r²SCAN+rVV10 relaxation, perturbation theory with a field and Allen–Feldman sums in our DFT code (103 atoms): 708 s on 16 vCPUs (AMD EPYC)."]}